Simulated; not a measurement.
{"step": "Ni(tmeda)Cl2* + Al(N(CH3)2)2* → Ni(tmeda)Cl* + Al(N(CH3)2)2Cl*", "abbreviations": {"tmeda": "tetramethylethylenediamine, C6H16N2"}, "face": "NiAl(110)", "about": "Part of a network of reactions for the thermal atomic layer deposition of NiAl on itself. The slab was cut from the crystal at rev-vdW-DF2's lattice (a = 2.881 Å), and is 6.2 Å thick, with its lowest 50% of atoms held and Al and Ni outermost. In rev-vdW-DF2 it had the lowest surface energy of 8 endings of 5 low-index faces that aren't polar, each in its smallest cell, at chemical potentials midway between those of the film's equilibria with its two neighbouring solids. In rev-vdW-DF2's tests of this slab with Cl, CO and an adatom, a finer k-mesh than the energies' moved an energy of adsorption by up to 0.02 eV (1.2%), a wider cell (where the site was the same) by 0.01 eV (1.1%), and more held layers by 0.04 eV (2.9%), where the percentages are of those energies' mean size.", "method": "Plane-wave PAW DFT in our DFT code. rev-vdW-DF2 made the structures and vibrations, from starts that learned potentials proposed, and r²SCAN+rVV10, optB88-vdW and RPBE are single points on those structures. optB88-vdW is close kin to rev-vdW-DF2, so their agreement shows little, and RPBE has no dispersion, so it binds large fragments too weakly. A star marks what is adsorbed. Each fragment is alone in its cell on a clean face, where a film that grows is crowded and rough. Energies are electronic, with no zero-point energy unless they say so. The slab is Al56Ni56, with its lowest 56 atoms held, in a cell of 1.64 nm² by 27.5 Å, with a dipole correction. Its k-mesh is 2×2 shifted for structures and 3×3 for energies, which are extrapolated from a Gaussian smearing of 0.2 eV. Each energy had a search for lower electronic states. rev-vdW-DF2's also tested for a magnet, and the other methods have spin only where it found one. Wavenumbers are with the slab held still, so by the reduced mass the stretch of a bond to one of its atoms is too low, by up to about half where that atom is much the lighter. Reactants and products are each at their lowest found, and apart, from runs that aren't among those timed here. For a metal complex that any cycle doses, a whole silane, H2, O2, O3 and N2O, that is only among the forms in which it lands from the gas. Atoms count as bonded within 1.22 times the sum of their covalent radii plus 0.1 Å, and hollows of different stacking aren't told apart.", "search": "The learned potential PET-MAD began 36 scans and 80 guesses with the bonds half made, and refined the lowest, which it also tried at 24 other places. Another learned potential climbed from 32 copies of the lowest tops. DFT tried 4 of the lowest paths, and a lower one may exist. Moves between sites and conformers are taken to be faster than the step. One calculator jumped between all these structures, which is the likely cause of any warning on its trajectory's energy.", "known_errors": ["Against 15 barriers of small molecules on Ru, Rh, Ir and NiAl, derived from measurements (three are those of functionals that match molecular beams, one of them RPBE), the mean absolute error was 0.41 eV (46% of the mean size) in rev-vdW-DF2, 0.50 (55%) in r²SCAN+rVV10, 0.35 (39%) in optB88-vdW and 0.16 (18%) in RPBE. On average rev-vdW-DF2 put the 7 from the gas 0.56 eV (77%) too low, the 5 splittings on the surface 0.29 eV (31%) too low and the 3 recombinations 0.28 eV (22%) too high. In rev-vdW-DF2, 29 differences between them of over 0.2 eV (0.87 on average) were 58% off, and 86% had the right sign. So rev-vdW-DF2 missed our pass mark (0.2 eV and 25%, with differences under 50% off and 85% right in sign). RPBE met it. Trends between faces are barely tested. No measured case had a halogen, a precursor or a large ligand, or was on Mo or a silicide.", "In all 26 whole reactions that were checked against tabulated enthalpies (of metal halides, carbonyls and RuO₄), all four methods put the way from the gaseous precursor to the film too far uphill, by a mean 1.6 to 1.9 eV a molecule (47% to 57% of the mean size). Their spread doesn't show this error, and how it's shared among the steps is unknown.", "A random 162 steps were searched again on PET-MAD alone, about three times as hard and from another seed. In rev-vdW-DF2 its top was over 0.1 eV lower (about 14% of a typical barrier) in 24, and that much higher in 11. Only 10 of the lower ones were converged saddles that lead to the products, and those were at most 0.5 eV lower.", "As a test of the program alone, VASP made r²SCAN+rVV10 single points on the same structures for 1099 steps of smaller fragments without spin. Its barriers differed from our DFT code's by a mean 0.004 eV (0.6% of their mean size), and by at most 0.03."], "outcome": "In DFT a rough band between a minimum of the reactants and one of the products showed no saddle above both, so the top is the highest minimum on it.", "top_above_the_reactants_eV": {"r²SCAN+rVV10": 0.35, "optB88-vdW": 0.21, "RPBE": 0.4}, "reaction_energy_eV": {"rev-vdW-DF2": -1.71, "r²SCAN+rVV10": -1.35, "optB88-vdW": -1.74, "RPBE": -1.33, "range": "0.41 eV, 27% of their mean size (0.39 eV without RPBE)", "signs": "agree"}, "rates": {"about": "By transition-state theory, at kT/h over the highest in free energy of the top and the two sides, with no tunnelling, diffusion or count of equivalent paths. Where two fragments meet, a constant is per site, and is to be multiplied by both coverages. The adsorbate's atoms vibrate harmonically on a rigid slab, with imaginary modes and those under 50 cm⁻¹ raised to that, which understates the entropy of what is loosely bound.", "°C": [200, 300, 400], "forward": {"rev-vdW-DF2_zero_point_change_to_the_top_eV": -0.03, "rev-vdW-DF2_prefactor_over_the_top_at_300_°C_per_s": "3.7e+13", "log10_rate_constant_per_s": {"rev-vdW-DF2": [10.7, 11.3, 11.7], "r²SCAN+rVV10": [10.0, 10.7, 11.2], "optB88-vdW": [11.5, 12.0, 12.3], "RPBE": [9.4, 10.2, 10.8], "range": [2.1, 1.8, 1.5], "range_without_RPBE": [1.5, 1.3, 1.1]}}, "backward": {"rev-vdW-DF2_zero_point_change_to_the_top_eV": -0.06, "rev-vdW-DF2_prefactor_over_the_top_at_300_°C_per_s": "6.6e+14", "log10_rate_constant_per_s": {"rev-vdW-DF2": [-5.9, -2.2, 0.5], "r²SCAN+rVV10": [-2.8, 0.4, 2.7], "optB88-vdW": [-5.4, -1.8, 0.8], "RPBE": [-3.1, 0.2, 2.5], "range": [3.1, 2.6, 2.2], "range_without_RPBE": [3.1, 2.6, 2.2]}}}, "in_rev-vdW-DF2": {"apart": {"Ni(tmeda)Cl2*": "Cl to 1 Al and 1 Ni; Cl to 1 Al", "Al(N(CH3)2)2*": "Al to 2 Al and 2 Ni; N to 1 Al (×2)", "Al(N(CH3)2)2Cl*": "Al to 2 Al and 1 Ni; N to 1 Al (×2)", "Ni(tmeda)Cl*": "Ni to 2 Al and 2 Ni; N to 1 Al; Cl to 1 Ni"}, "along_the_path": {"before": {"eV_against_the_top_on_the_structures_mesh": 0.0, "parting_Ni1–Cl27_Å": 2.34, "forming_Cl27–Al28_Å": 4.59, "bonded": "Cl to 1 Al; Cl to 2 Al and 1 Ni; Al to 2 Al and 1 Ni; N to 1 Al"}, "top": {"eV_against_the_top_on_the_structures_mesh": 0.0, "parting_Ni1–Cl27_Å": 2.34, "forming_Cl27–Al28_Å": 4.59, "bonded": "Cl to 1 Al; Cl to 2 Al and 1 Ni; Al to 2 Al and 1 Ni; N to 1 Al"}, "after": {"eV_against_the_top_on_the_structures_mesh": -0.79, "parting_Ni1–Cl27_Å": 3.17, "forming_Cl27–Al28_Å": 2.31, "bonded": "Ni to 2 Al and 2 Ni; Cl to 1 Al and 1 Ni; Cl to 1 Al; Al to 2 Al and 1 Ni; N to 1 Al"}}, "at_the_top": {"bonds_to_the_slab_Å": {"Cl26–Al(s)": [2.34], "Cl27–Ni(s)": [2.49], "Cl27–Al(s)": [2.81, 2.84], "Al28–Ni(s)": [2.27], "Al28–Al(s)": [2.87, 2.93], "N33–Al(s)": [2.11]}, "own_bonds_Å": {"Ni1–N6": 2.15, "C2–N6": 1.48, "N6–C7": 1.48, "N6–C11": 1.48, "C11–C14": 1.51, "Ni1–N17": 2.08, "C14–N17": 1.48, "N17–C18": 1.48, "N17–C22": 1.48, "Ni1–Cl26": 2.3, "Ni1–Cl27": 2.34, "Al28–N33": 1.95, "C29–N33": 1.48, "N33–C34": 1.48, "Al28–N42": 1.8, "C38–N42": 1.45, "N42–C43": 1.45}, "bader_charge_e": -0.34, "bader_charges_e": {"Ni1": 0.61, "C2": 0.28, "N6": -0.94, "C7": 0.31, "C11": 0.31, "C14": 0.31, "N17": -0.94, "C18": 0.3, "C22": 0.28, "Cl26": -0.74, "Cl27": -0.67, "Al28": 2.02, "N33": -1.47, "C34": 0.28, "C38": 0.36, "N42": -1.41, "C43": 0.34}, "work_function_eV": {"clean": 4.87, "with_it": 3.22}, "d_band_centre_of_the_bonded_atoms_when_clean_eV": -1.54, "moment_of_the_cell_μB": 1.05, "largest_move_of_a_slab_atom_Å": 0.26, "wavenumbers_cm-1": "35 38 42 48 60 69 72 79 80 91 98 109 113 121 127 140 150 162 179 180 181 190 202 204 206 215 215 223 234 236 245 254 265 270 274 285 292 292 312 354 358 384 401 433 436 439 456 477 508 585 634 762 788 882 921 938 971 984 995 1004 1019 1031 1047 1051 1072 1074 1076 1083 1093 1107 1122 1133 1144 1153 1166 1193 1202 1222 1225 1250 1261 1271 1335 1366 1378 1382 1385 1391 1403 1408 1409 1412 1413 1416 1420 1422 1423 1425 1429 1430 1435 1438 1440 1442 1444 1446 1451 1453 1463 1467 2842 2849 2864 2868 2875 2879 2881 2882 2886 2889 2892 2909 2938 2943 2951 2959 2964 2969 2982 2985 2993 2998 3009 3010 3022 3033 3045 3056", "structure_Å": "Ni1 0.00 0.00 3.01; C2 1.46 -2.57 3.31; H3 0.66 -3.00 2.69; H4 1.95 -3.37 3.90; H5 2.20 -2.12 2.64; N6 0.90 -1.54 4.21; C7 1.98 -1.04 5.09; H8 2.81 -0.68 4.47; H9 1.61 -0.21 5.70; H10 2.35 -1.85 5.75; C11 -0.18 -2.12 5.04; H12 0.02 -3.18 5.26; H13 -0.20 -1.59 6.01; C14 -1.52 -1.97 4.34; H15 -2.33 -2.34 5.00; H16 -1.54 -2.56 3.41; N17 -1.76 -0.56 3.96; C18 -1.87 0.32 5.15; H19 -2.14 1.32 4.81; H20 -2.66 -0.06 5.83; H21 -0.92 0.38 5.69; C22 -3.03 -0.49 3.22; H23 -3.24 0.55 2.95; H24 -3.86 -0.89 3.83; H25 -2.95 -1.09 2.29; Cl26 2.08 0.75 2.39; Cl27 -0.97 1.94 2.12; Al28 -5.43 3.03 2.01; C29 -6.00 5.69 3.07; H30 -5.79 6.77 2.95; H31 -6.00 5.44 4.14; H32 -7.00 5.51 2.65; N33 -4.99 4.90 2.33; C34 -3.65 5.14 2.92; H35 -3.35 6.19 2.78; H36 -3.65 4.93 4.00; H37 -2.89 4.51 2.43; C38 -5.55 2.59 4.87; H39 -4.94 3.50 4.87; H40 -6.47 2.80 5.46; H41 -4.99 1.81 5.43; N42 -5.87 2.15 3.53; C43 -6.65 0.93 3.54; H44 -6.10 0.10 4.03; H45 -7.60 1.07 4.09; H46 -6.90 0.61 2.51; Al(s) 2.03 0.25 0.10; Al(s) -2.76 1.92 -0.04; Al(s) -0.31 3.64 -0.05; Ni(s) -0.40 1.07 -0.14; Al(s) -5.03 5.27 0.26; Al(s) -7.42 3.59 -0.05; Ni(s) -5.06 2.70 -0.20"}}, "notes": ["Ni(tmeda)Cl2* is taken as it lands from the gas, with no full bond from its Ni to the slab. A form with one may be much lower, and may be the one in which it lands on another face.", "Whatever has over nine atoms other than H is in a wider cell than the rest. Each energy is taken against its own cell's clean slab."], "run_times": ["a search for a fragment's poses with the learned potential PET-MAD (139 atoms): 612 s on 16 vCPUs (AMD EPYC).", "a search for a step's saddles with the learned potential PET-MAD (158 atoms): 7,021 s on 16 vCPUs (Intel Xeon).", "rev-vdW-DF2 search for a saddle and its ends in our DFT code, with the learned potential PET-MAD choosing the steps, 2 runs (158 atoms): 3,318 to 7,756 s each on 16 vCPUs (AMD EPYC).", "rev-vdW-DF2 relaxation of a slab in our DFT code (112 atoms): 39 s on 16 vCPUs (AMD EPYC).", "rev-vdW-DF2 single point on a slab in our DFT code, with a search for lower electronic states, 2 runs (112 atoms): 33 to 406 s each on 16 vCPUs (AMD EPYC).", "r²SCAN+rVV10 single point on a slab in our DFT code, with a search for lower electronic states (112 atoms): 213 s on 16 vCPUs (AMD EPYC).", "optB88-vdW single point on a slab in our DFT code, with a search for lower electronic states (112 atoms): 73 s on 16 vCPUs (AMD EPYC).", "RPBE single point on a slab in our DFT code, with a search for lower electronic states (112 atoms): 48 s on 16 vCPUs (AMD EPYC).", "searches for saddles and their ends with a learned potential, and not DFT (158 atoms): 68 s on one shared H100.", "rev-vdW-DF2 single point on a slab in our DFT code, with a search for lower electronic states (158 atoms): 401 s on 32 vCPUs (Intel Xeon).", "r²SCAN+rVV10 single point on a slab in our DFT code, with a search for lower electronic states (158 atoms): 419 s on 32 vCPUs (Intel Xeon).", "optB88-vdW single point on a slab in our DFT code, with a search for lower electronic states (158 atoms): 243 s on 32 vCPUs (Intel Xeon).", "RPBE single point on a slab in our DFT code, with a search for lower electronic states (158 atoms): 469 s on 32 vCPUs (Intel Xeon).", "rev-vdW-DF2 force constants of an adsorbate by finite differences in our DFT code, 8 runs (158 atoms): 1,755 to 5,571 s each on 16 vCPUs (AMD EPYC, Intel Xeon)."]}